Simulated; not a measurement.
{"conductor": "TiSi (FeB type)", "space_group": "Pnma (62)", "shape": "a free-standing wire along [100]", "atoms_in_the_bare_cut's_repeat": "Ti10Si10", "nominal_diameter_nm_at_r²SCAN's_lattice": 0.76, "series": ["The wires of TiSi (FeB type) along [100]", "Conductors' bare wires of about 0.8 nm in diameter"], "about": "The ballistic conductance counts the channels that are open along the current, with the atoms at rest. It's the most that this perfect periodic structure could pass, with ideal contacts, and isn't a resistivity: a real line conducts far less once it's longer than a mean free path, and roughness can scatter its surface's states most.", "method": "Plane-wave PAW DFT in VASP, in r²SCAN, PBEsol and RPBE, at 450 eV, with the datasets Si and Ti_pv, about 11 Å of vacuum and no dipole correction. The structure is r²SCAN's, and in PBEsol and RPBE it's scaled evenly to that method's own bulk volume, without being relaxed again. The self-consistent run, which gives the work function, has a Gaussian smearing of 0.06 eV, and k-points that span 60 Å or more. In its fixed potential we took the bands and their slopes at 30 k-points in r²SCAN, on a mesh that is 3 times as fine near the Fermi level. Our own script then continued each level linearly across its cell of that mesh, found the chemical potential at 300 K, and averaged the number of open channels over the electrons' energies. The bulk's values are calculated likewise, along the same direction. The nominal diameter and cross-section are those of a cylinder that holds the conductor's atoms at the bulk's mean volume for an atom. The excess energy is at 0 K, over as much of the bulk crystal as its atoms make. 1 fΩ m² is 10⁻¹⁵ Ω m², and one quantum is 77.5 µS.", "structure_found_by": "Of the round cuts of about this diameter through the crystal, we took the one that breaks the fewest bonds for its girth and keeps near the formula, by a count of bonds and not by DFT. It keeps r²SCAN's bulk lattice along its axis, in the shortest repeat. PBEsol relaxed all its atoms, both as cut and from a shaken start with no symmetry. The shaken one ended no lower, to within 7 meV, so r²SCAN then relaxed the other. Longer repeats and other packings weren't searched, so it needn't be the lowest form, and a real wire might reconstruct or break up. r²SCAN's relaxation has 0.1 eV of smearing, and k-points that span 80 Å or more. With those it also tried a start with parallel moments and one with mixed signs. The cell is 0.130 eV lower with moments, so it was relaxed again with them, and the other methods start from those. Each method's final run also started from larger moments, whose state is taken, with no further relaxation, if it's over 3 meV lower. r²SCAN was also searched again with its final run's settings, from parallel and mixed moments, and the lowest settled state is taken if it's over 3 meV lower, in that method alone and with no further relaxation. Another magnetic order may be lower still.", "tests": "Our sums gave free electrons' exact conductance within 1% in one, two and three dimensions, but they can miscount at a node or a small gap, usually upwards, unless the mesh there is very fine. Several metals' bulk conductances are within about 1% of those that a second code, our DFT code, gave by another method, and CoSi's and CuAl2's within 3%. A finer mesh moved most tested bulks' by at most about 1%. In six wires, of Cu, Ru, Mo, NiAl, CoSi and NbAs, a cutoff of 600 eV, 5 Å more vacuum or denser k-points in the self-consistent run moved r²SCAN's conductance by at most 1.3%, its excess energy by 0.2% and its work function by 0.09 eV (2%). Two other settings matter more. ", "lab_check": "The conductance hasn't been checked against measurements. The work functions missed our check, on 24 clean faces of ten elements, in films of 1.5 nm or more, against Derry, Kern and Worth's recommended values (as arXiv:1902.07811 quotes them). On average r²SCAN's were 0.28 eV (5.9%) off, PBEsol's 0.20 eV (4.2%) and RPBE's 0.41 eV (8.7%), mostly too low, where our mark was 5%. Their changes between faces were 38 to 43% off, against a mark of 35%, though about 89% had the right sign.", "doubts": ["Some of these results are doubtful; see the notes after them."], "results": {"r²SCAN": {"ballistic_conductance_along": {"[100]": {"in_quanta_of_2e2_over_h": 1.82, "per_area_of_the_cross_section_per_fOhm_m2": 0.31, "the_bulk's_per_fOhm_m2": 0.239, "over_the_bulk's": 1.3, "quanta_with_the_chemical_potential_shifted_by_eV": {"-0.2": 0.839, "-0.1": 1.43, "+0.1": 1.62, "+0.2": 2.15}, "percent_in_the_up_spin": 71, "conductivity_over_the_bulk's_if_all_states_had_one_lifetime": 0.842}}, "density_of_states_at_the_chemical_potential_per_eV_and_atom_of_the_conductor": 0.632, "the_bulk's_density_of_states": 0.239, "work_function_eV": 3.94, "excess_energy_eV_per_atom": 1.095, "excess_energy_per_nominal_surface_J_m2": 2.26, "moments_in_the_atoms'_spheres_muB": {"least": -0.2, "most": 0.78, "sum": 2.64}}, "PBEsol": {"lengths_scaled_by": 0.9945, "ballistic_conductance_along": {"[100]": {"in_quanta_of_2e2_over_h": 0.659, "per_area_of_the_cross_section_per_fOhm_m2": 0.114, "the_bulk's_per_fOhm_m2": 0.254, "over_the_bulk's": 0.449, "quanta_with_the_chemical_potential_shifted_by_eV": {"-0.2": 0.921, "-0.1": 1.03, "+0.1": 1.78, "+0.2": 2.46}, "conductivity_over_the_bulk's_if_all_states_had_one_lifetime": 0.0998}}, "gap_eV": 0.08, "density_of_states_at_the_chemical_potential_per_eV_and_atom_of_the_conductor": 0.644, "the_bulk's_density_of_states": 0.261, "work_function_eV": 3.96, "excess_energy_eV_per_atom": 1.161, "excess_energy_per_nominal_surface_J_m2": 2.42, "moments_in_the_atoms'_spheres_muB": "none"}, "RPBE": {"lengths_scaled_by": 1.0103, "ballistic_conductance_along": {"[100]": {"in_quanta_of_2e2_over_h": 1.85, "per_area_of_the_cross_section_per_fOhm_m2": 0.31, "the_bulk's_per_fOhm_m2": 0.243, "over_the_bulk's": 1.28, "quanta_with_the_chemical_potential_shifted_by_eV": {"-0.2": 0.655, "-0.1": 1.03, "+0.1": 1.95, "+0.2": 1.46}, "percent_in_the_up_spin": 55, "conductivity_over_the_bulk's_if_all_states_had_one_lifetime": 0.687}}, "density_of_states_at_the_chemical_potential_per_eV_and_atom_of_the_conductor": 0.682, "the_bulk's_density_of_states": 0.273, "work_function_eV": 3.83, "excess_energy_eV_per_atom": 0.964, "excess_energy_per_nominal_surface_J_m2": 1.95, "moments_in_the_atoms'_spheres_muB": {"least": -0.04, "most": 0.48, "sum": 1.73}}}, "agreement_on_the_conductance_per_area": {"[100]": {"range_across_methods_as_percent_of_their_mean": 80, "it_is": "above the bulk's in some methods, and below it in others"}}, "inside_the_wire": {"about": "In r²SCAN. The shares of the conductance along [100] weigh each state by its projections on the atoms' spheres, which favour d orbitals.", "a_bond_joins_atoms_of_the_ideal_cut_within_A": 3.08, "percent_of_the_bulk's_bonds_lost": 32, "mean_change_in_a_bond's_length_percent": -0.7, "widest_distance_across_between_nuclei_A": 6.2, "percent_of_atoms_that_lost_a_bond": 80, "percent_of_the_conductance_on_those": 87}, "structure_in_r²SCAN": {"repeat_A": [[6.5106, 0.0, 0.0]], "currents'_directions": {"[100]": [1.0, 0.0, 0.0]}, "atoms_A": [["Si", 3.017, 3.567, 7.117], ["Ti", 1.189, 5.339, 7.171], ["Si", 6.272, 3.567, 8.211], ["Ti", 4.444, 5.339, 8.158], ["Ti", 5.368, 3.672, 5.825], ["Si", 3.294, 5.365, 5.512], ["Ti", 2.113, 3.672, 9.503], ["Si", 0.039, 5.365, 9.816], ["Si", 3.059, 7.225, 6.927], ["Ti", 1.198, 1.92, 7.033], ["Si", 0.479, 5.367, 4.657], ["Ti", 1.874, 3.354, 4.846], ["Si", 6.315, 7.225, 8.403], ["Ti", 4.454, 1.919, 8.294], ["Ti", 5.398, 6.792, 6.016], ["Si", 3.561, 1.652, 5.86], ["Si", 3.734, 5.366, 10.672], ["Ti", 2.143, 6.791, 9.313], ["Si", 0.306, 1.651, 9.468], ["Ti", 5.129, 3.353, 10.483]], "their_moments_muB": [0.0, 0.21, 0.0, 0.21, -0.2, -0.01, -0.2, -0.01, -0.04, 0.09, -0.05, 0.55, -0.04, 0.09, 0.79, 0.0, -0.05, 0.79, 0.0, 0.55]}, "notes_on_the_results": {"doubts": ["It has moments in r²SCAN, unlike the bulk in these runs. r²SCAN tends to overestimate a metal's moments, so they may be too large or spurious.", "The methods differ by over half on the largest moment, which is part of their spread.", "In PBEsol it has a gap, so only thermal carriers conduct, and their number is very unsure, as these functionals usually underestimate gaps. The work function is then counted from within that gap."]}, "run_times": ["r²SCAN relaxation of a bulk crystal, in VASP, 2 runs (8 atoms): 117 to 236 s each on 16 vCPUs (AMD EPYC).", "r²SCAN bands of a bulk crystal, in VASP (8 atoms): 3,842 s on 32 vCPUs (AMD EPYC).", "PBEsol relaxation of a bulk crystal, in VASP, 2 runs (8 atoms): 34 to 178 s each on 16 vCPUs (Intel Xeon).", "PBEsol bands of a bulk crystal, in VASP (8 atoms): 1,099 s on 32 vCPUs (AMD EPYC).", "RPBE relaxation of a bulk crystal, in VASP, 2 runs (8 atoms): 49 to 155 s each on 16 vCPUs (AMD EPYC, Intel Xeon).", "RPBE bands of a bulk crystal, in VASP (8 atoms): 1,544 s on 32 vCPUs (AMD EPYC).", "PBEsol relaxation of a wire, in VASP, 2 runs (20 atoms): 317 to 404 s each on 32 vCPUs (Intel Xeon).", "r²SCAN relaxation of a wire, in VASP, 2 runs (20 atoms): 688 to 1,215 s each on 32 vCPUs (Intel Xeon).", "r²SCAN single point of a wire, in VASP, 5 runs (20 atoms): 496 to 1,491 s each on 32 vCPUs (AMD EPYC).", "r²SCAN bands of a wire, in VASP (20 atoms): 1,665 s on 32 vCPUs (Intel Xeon).", "r²SCAN single point of a bulk crystal, in VASP (8 atoms): 383 s on 16 vCPUs (AMD EPYC).", "PBEsol bands of a wire, in VASP (20 atoms): 813 s on 32 vCPUs (AMD EPYC).", "PBEsol single point of a wire, in VASP (20 atoms): 309 s on 32 vCPUs (AMD EPYC).", "PBEsol single point of a bulk crystal, in VASP (8 atoms): 175 s on 16 vCPUs (Intel Xeon).", "RPBE bands of a wire, in VASP (20 atoms): 834 s on 32 vCPUs (AMD EPYC).", "RPBE single point of a wire, in VASP (20 atoms): 195 s on 32 vCPUs (AMD EPYC).", "RPBE single point of a bulk crystal, in VASP (8 atoms): 167 s on 16 vCPUs (Intel Xeon)."]}